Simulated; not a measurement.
{"formula": "Sc3Zn5", "space_group": "I4/mmm", "property": "surface energy and work function", "of": {"face": "(1 0 1)", "terminations": ["Sc, with Zn at 0.50 Å and Sc at 1.12 Å beneath it as cut", "Zn, with Sc at 0.62 Å beneath it as cut"]}, "method": {"name": "r²SCAN on a slab", "program": "dft", "known_error": "In our r²SCAN tests, work functions were 0.2 eV too low on average and up to 0.7 (37 faces of 16 crystals), and five elements' mean surface energies within 21% of measurement; compounds' are untested."}, "notes": ["The surface stress is rough: in our test on one face of a metal, it went from 0.8 to 1.9 N/m with the mesh and the thickness.", "The slab's two sides differ, so its energy and stress are their means, and any pair of numbers is in the order of the terminations.", "The slab is bare and stoichiometric. A learned potential (PET-OMat) chose its cut and starting positions, from which r²SCAN relaxed it, with its middle held. A reconstruction may have been missed, and no other thickness was tried."], "structure": {"cell": {"a": 4.517, "c": 13.344}, "sites": [["Sc", "2a", 0, 0, 0], ["Sc", "4e", 0, 0, 0.2624], ["Zn", "2b", 0, 0, 0.5], ["Zn", "8g", 0, 0.5, 0.1164]], "relaxed_in": "r²SCAN", "starting_structure": "a calculated one from the Alexandria database", "slab": {"atoms": 24, "thickness_A": 12.8, "surface_cell": {"a": 4.52, "b": 7.4, "gamma": 107.8}}}, "values": {"mean_surface_energy_J_per_m2": 1.52, "work_function_eV": [3.21, 3.36], "mean_tensile_surface_stress_averaged_over_directions_N_per_m": 1.8, "outer_atoms_move_out_from_slab_middle_A": [{"Sc": -0.12}, {"Zn": -0.26}]}, "ground_state": {"method": "r²SCAN", "program": "dft", "energy_above_hull_meV_per_atom": 46, "magnetic_order": "none"}, "notes_on_the_results": {"notes": ["The cut breaks 31.4 Sc–Zn (2.74 to 3.19 Å), 22.0 Zn–Zn (2.74 to 3.19 Å) and 9.4 Sc–Sc (3.21 to 3.50 Å) bonds per nm², for the two new faces together.", "Another cut of this face gives 1.5 J/m².", "Another cut of this face gives 1.51 J/m²."]}, "run_times": {"this_property": ["The learned potential PET-OMat, first guess at the structure, which DFT may not use (8 atoms): 13 s on 4 vCPUs (AMD EPYC).", "The learned potential PET-OMat, screening and relaxations of candidate slabs, 4 runs (at most 112 atoms): from 32 s (1 face) to 3.0 min (14 faces) on 16 vCPUs, summing to 5.2 min.", "r²SCAN relaxation in a fixed cell, 5 runs (cell with vacuum): from 9 s (16 atoms, 64 k-points, 4 steps) to 2.1 min (48 atoms, 24 k-points, 5 steps) on 16 vCPUs, summing to 5.1 min.", "r²SCAN single point, 8 runs: from 19 s (16 atoms, 768 k-points) to 2.9 min (48 atoms, 48 k-points, cell with vacuum) on 16 vCPUs, summing to 10 min.", "r²SCAN single point, 2 runs: 46 s (8 atoms, 1,440 k-points) and 1.7 min (16 atoms, 144 k-points, cell with vacuum) on 4 vCPUs (Intel Xeon).", "Together these used 5.6 vCPU-hours.", "These runs were for 5 cuts of its faces together."]}}